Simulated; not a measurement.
{"formula": "ScNb5C5", "space_group": "C2/m", "property": "Bader charges", "method": {"name": "r²SCAN, with Bader's analysis of the density", "program": "our DFT code", "known_error": "In our tests on over 100 crystals, our DFT code's and VASP's mean charges of an element differed by 0.01 e in the median, and by about 0.3 e at most, in perchlorates, where our DFT code's match a calculation with all the electrons."}, "notes": ["Sites are numbered by element in the order of the structure's list, and are given only where an element's atoms differ by 0.05 e or more.", "A Bader charge is not an oxidation state: in a salt it's usually smaller, and in an alloy it also counts how the atoms share the space.", "Our own script averages the atoms' charges, and gives any maximum of the density on a bond between two like atoms of a non-metal or metalloid to those atoms.", "Electrons between the atoms, as in an electride, count as an atom's unless the density has a maximum there."], "structure": {"cell": {"a": 9.977, "b": 4.514, "c": 6.319, "beta": 108.59}, "sites": [["Sc", "2a", 0, 0, 0], ["Nb", "2c", 0, 0, 0.5], ["Nb", "4i", 0.3281, 0, 0.6699], ["Nb", "4i", 0.3298, 0, 0.1581], ["C", "2b", 0, 0.5, 0], ["C", "4i", 0.1679, 0, 0.3396], ["C", "4i", 0.1713, 0, 0.8315]], "relaxed_in": "r²SCAN", "starting_structure": "a calculated one from the Alexandria database"}, "values": {"mean_charges_e": {"Sc": 1.7, "Nb": 1.53, "C": -1.87}, "charges_of_unlike_sites_e": {"Nb1": 1.19, "Nb2": 1.65, "Nb3": 1.58, "C1": -1.88, "C2": -1.9, "C3": -1.84}, "mean_basin_volumes_Å3": {"Sc": 8.4, "Nb": 13.1, "C": 12.2}}, "ground_state": {"method": "r²SCAN", "program": "our DFT code", "energy_above_hull_meV_per_atom": 40, "magnetic_order": "none"}, "run_times": {"this_property": ["Our DFT code, r²SCAN single point with Bader charges (11 atoms, 672 k-points): 14 s on 16 vCPUs (AMD EPYC)."]}}